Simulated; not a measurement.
{"formula": "Li3U2ZrS6", "space_group": "C2/m", "property": "magnetic ground state among collinear orders", "method": {"name": "r²SCAN", "program": "dft", "known_error": "On compounds of Ce, Yb and the actinides in our tests, it told rightly whether a magnet has a net moment or is an antiferromagnet in 29 of 41, and gave moments to 30 of 43 that have no magnetic order. Its competing phases and elements may have used any of our builds. Put on one zero, their energies agreed within 0.13 meV per atom in nine of ten, but about one magnetic run in fifty ended in another state."}, "notes": ["The moments are spins alone, and a site's is that within a sphere whose radius is about 0.4 of its atom's shortest bond.", "The values with spin–orbit coupling rest on a further run, with no atom moved and the spins started along c. All the others leave it out. A small change in an actinide's spin doesn't show that the coupling matters little.", "A partly filled 5f shell has several states in r²SCAN, and a calculation can end in one that is up to 0.1 eV per atom above the lowest, with another gap and another ranking of the magnetic orders. In our tests, r²SCAN's volumes for metals with moments on uranium ran from 4% too small to 7% too large.", "The moments on uranium are the spins alone, without the orbital moment, which opposes the spin and is usually as large or larger. The real moments on uranium, and their order, may be quite different, and in many such metals they vanish.", "DFT can miss strong correlation in the 5f bands of uranium, so the real states at the Fermi level may be quite different.", "r²SCAN can give a metal moments that are too large, or that the real one lacks, and can choose the wrong order."], "caution": "Some of these results are doubtful; see the notes after them.", "values": {"magnetic_order": "antiferromagnetic", "kind_of_order_is_decided_in_this_method": true, "net_moment_μB_per_formula_unit": 0.0, "site_moments_μB": {"U": [2.33, -2.33]}, "with_spin_orbit": {"sizes_of_spin_moments_μB": {"U": 2.17}}, "without_it_on_the_same_k_points": {"sizes_of_spin_moments_μB": {"U": 2.33}}, "list_of_orders": [{"order": "the ground state's order (spins opposed in none of the U–U pairs at 3.82 Å, all at 3.86 Å, 2/3 at 6.63 Å and all at 6.65 Å)", "energy_meV_per_magnetic_atom": -5.9}, {"order": "parallel spins (0.4 μB on Zr)", "energy_meV_per_magnetic_atom": 0}, {"order": "spins opposed in half of the U–U pairs at 3.82 Å, all at 3.86 Å, 2/3 at 6.63 Å and 1/4 at 6.65 Å (0.1 μB on Zr)", "energy_meV_per_magnetic_atom": 28}, {"order": "spins opposed in all of the U–U pairs at 3.82 Å, none at 3.86 Å, 2/3 at 6.63 Å and half at 6.65 Å (0.1 μB on Zr)", "energy_meV_per_magnetic_atom": 33}]}, "structure": {"cell": {"a": 6.6, "b": 11.518, "c": 6.646, "beta": 109.28}, "sites": [["Li", "2a", 0, 0, 0], ["Li", "4g", 0, 0.3409, 0], ["U", "4h", 0, 0.1679, 0.5], ["Zr", "2d", 0, 0.5, 0.5], ["S", "4i", 0.2646, 0, 0.7527], ["S", "8j", 0.2432, 0.3417, 0.7565]], "relaxed_in": "r²SCAN", "starting_structure": "a calculated one from the Alexandria database"}, "ground_state": {"method": "r²SCAN", "program": "dft", "energy_above_hull_meV_per_atom": 51}, "notes_on_the_results": {"notes": ["By their coarse meshes of k-points, the list's energies can be several meV off.", "Spins are parallel out to 3.80 Å, and opposed in all of the U–U pairs at 3.87 Å.", "This is the lowest state found from 16 collinear starts. The list's distances and energies, per U, are from rougher runs with fewer k-points, on the structure relaxed from parallel spins. With the two compared states relaxed and with the full k-points, this state lies 6.5 meV per U below parallel spins. The list leaves out further states, from +29 up."]}}